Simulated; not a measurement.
{"formula": "Rb2Mg2HF5", "space_group": "P4/mmm", "property": "relaxed structure and formation energy", "method": {"name": "r²SCAN", "program": "dft", "known_error": "On oxides and halides in our tests, it missed measured formation enthalpies by 0.07 eV per atom and volumes by 1% on average. Its competing phases and elements may have used any of our builds. Put on one zero, their energies agreed within 0.13 meV per atom in nine of ten, but about one magnetic run in fifty ended in another state."}, "notes": ["A learned potential took the relaxation's first steps, and DFT finished it. No distortion of lower symmetry was looked for, except any that an order of spins or orbitals brings, so the crystal may be unstable against one.", "The hull is built from a list of measured and predicted phases of these elements, in the same method. Most of those were relaxed by a learned potential and then loosely by DFT, which in a few left the potential's cell as it was.", "A label such as Mg1 counts that element's sites, in the structure's order.", "The formation energy is relative to bcc Rb, hcp Mg, H₂ molecules and F₂ molecules.", "Our list of phases has no other structure of this formula, so none was compared.", "The gap of a halide in r²SCAN is typically 25 to 35% too narrow, by our tests."], "structure": {"cell": {"a": 5.753, "c": 4.063}, "sites": [["Rb", "2e", 0, 0.5, 0.5], ["Mg", "1a", 0, 0, 0], ["Mg", "1c", 0.5, 0.5, 0], ["H", "1b", 0, 0, 0.5], ["F", "1d", 0.5, 0.5, 0.5], ["F", "4j", 0.2503, 0.2503, 0]], "relaxed_in": "r²SCAN", "before_relaxation": {"source": "a calculated one, made by putting other elements into a structure from the Materials Project or the Crystallography Open Database and relaxing it with the learned potential PET-OMat", "space_group": "P4/mmm", "cell": {"a": 5.833, "c": 4.123}, "sites": [["Rb", "2e", 0, 0.5, 0.5], ["Mg", "1a", 0, 0, 0], ["Mg", "1c", 0.5, 0.5, 0], ["H", "1b", 0, 0, 0.5], ["F", "1d", 0.5, 0.5, 0.5], ["F", "4j", 0.2502, 0.2502, 0]]}}, "values": {"formation_energy_eV_per_atom": -2.997, "energy_above_hull_meV_per_atom": 10, "cohesive_energy_eV_per_atom": 4.16, "band_gap_eV": 6.69, "gap_is_direct": false, "least_direct_gap_eV": 6.84, "density_g_per_cm3": 3.9, "volume_Å3_per_atom": 13.45, "magnetic_order": "none", "dimensions_of_bonding": 3, "is_polar": false, "nearest_neighbours_Å": {"Mg–F": 2.03, "Mg–H": 2.03, "Rb–F": 2.87}, "neighbours": {"Rb": "10 F (8 at 2.87 and 2 at 2.88 Å) and 2 H at 2.88 Å [RbF₁₀H₂ cuboctahedron]", "Mg1": "2 H at 2.03 Å and 4 F at 2.04 Å [MgH₂F₄ octahedron]", "Mg2": "6 F at 2.03 Å [MgF₆ octahedron]", "H": "2 Mg at 2.03 Å (180° apart) and 4 Rb at 2.88 Å", "F1": "2 Mg at 2.03 Å (180° apart) and 4 Rb at 2.88 Å", "F2": "2 Mg at 2.03 and 2.04 Å (180° apart) and 4 Rb at 2.87 Å"}, "shortest_distances_of_other_pairs_Å": {"Rb–Mg": 3.52}, "lowest_mixture_of_other_formulas": [{"formula": "RbMgF3", "space_group": "Pm-3m", "share_of_atoms": 0.833, "formation_energy_eV_per_atom": -3.541, "structure_is_from": "the Materials Project"}, {"formula": "RbMgH3", "space_group": "P6_3/mmc", "share_of_atoms": 0.167, "formation_energy_eV_per_atom": -0.337, "structure_is_from": "the Materials Project"}], "energy_above_that_mixture_meV_per_atom": 10}, "notes_on_the_results": {"notes": ["Through its 2 H and 4 F, Mg1 shares corners with 6 Mg (Mg–H/F–Mg 180°). Through its 6 F, Mg2 shares corners with 6 Mg (Mg–F–Mg 180°). That count leaves out Rb.", "No moments survive from a start with parallel spins.", "The band gap is indirect, from A to Γ. The least direct gap lies at A."]}, "run_times": {"relaxation_and_ground_state": ["r²SCAN single point, 2 runs (10 atoms): 6 s (72 k-points, spin-polarised) and 6 s (300 k-points) on 4 vCPUs (Intel Xeon).", "r²SCAN relaxation (10 atoms, 72 k-points, 4 steps): 7 s on 4 vCPUs (Intel Xeon).", "r²SCAN single point with band energies, 2 runs (10 atoms, 72 k-points): 8 s (bands at 6 k-points) and 13 s (bands at 67 k-points) on 4 vCPUs (Intel Xeon).", "Together these used 2.7 vCPU-minutes."]}}